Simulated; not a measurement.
{"formula": "AgHBr3", "space_group": "P-1", "property": "effective masses", "method": {"name": "r²SCAN+rVV10 without spin–orbit coupling or phonons, as the bare bands' conductivity masses, averaged over each edge's carriers at 300 K", "program": "The DFT code and BoltzTraP2 26.3.1"}, "notes": ["A carrier's mass is the harmonic mean over directions.", "The distance to the next band is the least at one k-point, among the states within 0.1 eV of the edge.", "Coordinates of k are in the reciprocal axes of the conventional cell.", "The remaining notes are on the crystal's structure and ground state.", "The gap of a halide in r²SCAN+rVV10 is typically 25 to 35% too narrow, by our tests."], "caution": "Some of these results are doubtful; see the notes after them.", "values": {"electron_mass_mₑ": 5.4, "electron_masses_by_direction_mₑ": {"at 27° from [110]": 2.8, "at 21° from a": 8.0, "at 19° from the normal to the ab plane": 14}, "electron_mass_within_layers_mₑ": 4.4, "electron_density_of_states_mass_mₑ": 5.3, "effective_density_of_conduction_states_at_300_K_per_cm3": 3e+20, "conduction_bottom_at": "zone-boundary point k = (0.5, 0, 0.5)", "distance_to_the_next_conduction_band_eV": 1.26, "hole_mass_mₑ": 1.9, "hole_masses_by_direction_mₑ": {"at 4° from b": 0.7, "at 11° from a": 6.0, "at 10° from the normal to the ab plane": 32}, "hole_mass_within_layers_mₑ": 1.3, "hole_density_of_states_mass_mₑ": 3.1, "effective_density_of_valence_states_at_300_K_per_cm3": 1.4e+20, "valence_top_at": "zone-boundary point k = (0, 0, 0.5)", "distance_to_the_next_valence_band_eV": 0.02}, "structure": {"cell": {"a": 4.154, "b": 5.026, "c": 12.325, "alpha": 73.7, "beta": 81.35, "gamma": 90.23}, "sites": [["Ag", "2i", 0.1178, 0.2195, 0.0447], ["H", "2i", 0.2244, 0.1923, 0.6717], ["Br", "2i", 0.0843, 0.6172, 0.5628], ["Br", "2i", 0.2943, 0.6713, 0.1156], ["Br", "2i", 0.3382, 0.9183, 0.723]], "relaxed_in": "r²SCAN+rVV10", "starting_structure": "a calculated one from the Alexandria database"}, "ground_state": {"method": "r²SCAN+rVV10", "program": "dft", "energy_above_hull_meV_per_atom": 41, "magnetic_order": "none"}, "notes_on_the_results": {"notes": ["The remaining notes are on the crystal's structure and ground state.", "The crystal's relaxation moved far from the starting structure."], "on_the_method": {"known_error": "We have no test on bands as narrow as its electrons', whose masses depend strongly on the functional, and whose real carriers often hop as small polarons, while in our tests the holes' masses of nine semiconductors were 13% off HSE06's."}}, "run_times": {"this_property": ["r²SCAN+rVV10 single point with band energies, 5 runs (10 atoms, 50 k-points): from 7 s (bands at 106 k-points) to 24 s (bands at 320 k-points) on 16 vCPUs (Intel Xeon), summing to 68 s.", "BoltzTraP2, band interpolation and Boltzmann transport (10 atoms, 4 bands, 617 irreducible k-points): 6 s on 4 vCPUs (AMD EPYC).", "Together these used 19 vCPU-minutes."]}}